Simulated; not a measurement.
{"formula": "C15H8Cl4N2O", "space_group": "P-1", "property": "electric field gradients and quadrupole couplings", "method": {"name": "r²SCAN+rVV10", "program": "dft", "known_error": "In our tests on 74 crystals, 83 quadrupole couplings of various elements lay typically 10% from the measured ones, and within 25% four times in five, though small ones can be far off."}, "notes": ["The gradients are for atoms at rest. Vzz is the tensor's principal value of largest size. A coupling is the size of eQVzz/h, for the isotope's tabulated quadrupole moment Q (Stone, IAEA, INDC(NDS)-0833, 2021). A site's number counts its element's sites in the structure's order.", "Our tests had no ²H, and no ¹⁴N in a molecule. Where water or a CH₃, NH₃ or NH₄ group turns, a measured coupling is an average, and can be far smaller.", "The remaining notes are on the crystal's structure and ground state.", "In a crystal of molecules, the gap in r²SCAN+rVV10 was typically 35 to 45% narrower than by G₀W₀ in our tests."], "caution": "Some of these results are doubtful; see the notes after them.", "values": {"sites": {"C1": {"Vzz_1e21_V_per_m2": -3.32, "asymmetry": 0.83}, "C2": {"Vzz_1e21_V_per_m2": 2.8, "asymmetry": 0.12}, "C3": {"Vzz_1e21_V_per_m2": 2.14, "asymmetry": 0.47}, "C4": {"Vzz_1e21_V_per_m2": 2.66, "asymmetry": 0.31}, "C5": {"Vzz_1e21_V_per_m2": 2.48, "asymmetry": 0.12}, "C6": {"Vzz_1e21_V_per_m2": 2.82, "asymmetry": 0.88}, "C7": {"Vzz_1e21_V_per_m2": 2.0, "asymmetry": 0.24}, "C8": {"Vzz_1e21_V_per_m2": -3.51, "asymmetry": 0.81}, "C9": {"Vzz_1e21_V_per_m2": -1.76, "asymmetry": 0.64}, "C10": {"Vzz_1e21_V_per_m2": -1.16, "asymmetry": 0.79}, "C11": {"Vzz_1e21_V_per_m2": -2.97, "asymmetry": 0.8}, "C12": {"Vzz_1e21_V_per_m2": 2.83, "asymmetry": 0.29}, "C13": {"Vzz_1e21_V_per_m2": -2.64, "asymmetry": 0.41}, "C14": {"Vzz_1e21_V_per_m2": 1.74, "asymmetry": 0.26}, "C15": {"Vzz_1e21_V_per_m2": 2.87, "asymmetry": 0.76}, "H1": {"Vzz_1e21_V_per_m2": 2.75, "asymmetry": 0.06, "isotope": "2H", "quadrupole_coupling_size_MHz": 0.19, "highest_NQR_line_MHz": 0.145}, "H2": {"Vzz_1e21_V_per_m2": 2.85, "asymmetry": 0.07, "isotope": "2H", "quadrupole_coupling_size_MHz": 0.197, "highest_NQR_line_MHz": 0.151}, "H3": {"Vzz_1e21_V_per_m2": 2.86, "asymmetry": 0.07, "isotope": "2H", "quadrupole_coupling_size_MHz": 0.198, "highest_NQR_line_MHz": 0.152}, "H4": {"Vzz_1e21_V_per_m2": 2.69, "asymmetry": 0.02, "isotope": "2H", "quadrupole_coupling_size_MHz": 0.186, "highest_NQR_line_MHz": 0.14}, "H5": {"Vzz_1e21_V_per_m2": 2.86, "asymmetry": 0.08, "isotope": "2H", "quadrupole_coupling_size_MHz": 0.197, "highest_NQR_line_MHz": 0.152}, "H6": {"Vzz_1e21_V_per_m2": 2.69, "asymmetry": 0.04, "isotope": "2H", "quadrupole_coupling_size_MHz": 0.186, "highest_NQR_line_MHz": 0.141}, "H7": {"Vzz_1e21_V_per_m2": 2.83, "asymmetry": 0.09, "isotope": "2H", "quadrupole_coupling_size_MHz": 0.195, "highest_NQR_line_MHz": 0.151}, "H8": {"Vzz_1e21_V_per_m2": 2.21, "asymmetry": 0.24, "isotope": "2H", "quadrupole_coupling_size_MHz": 0.153, "highest_NQR_line_MHz": 0.124}, "O": {"Vzz_1e21_V_per_m2": -13.2, "asymmetry": 0.53, "isotope": "17O", "quadrupole_coupling_size_MHz": 8.2, "highest_NQR_line_MHz": 2.34}, "N1": {"Vzz_1e21_V_per_m2": -10.3, "asymmetry": 0.33, "isotope": "14N", "quadrupole_coupling_size_MHz": 5.07, "highest_NQR_line_MHz": 4.23}, "N2": {"Vzz_1e21_V_per_m2": -4.25, "asymmetry": 0.8, "isotope": "14N", "quadrupole_coupling_size_MHz": 2.1, "highest_NQR_line_MHz": 2.0}, "Cl1": {"Vzz_1e21_V_per_m2": 35.0, "asymmetry": 0.1, "Vzz_axis": "towards a neighbouring C", "isotope": "35Cl", "quadrupole_coupling_size_MHz": 69.1, "highest_NQR_line_MHz": 34.6}, "Cl2": {"Vzz_1e21_V_per_m2": 36.6, "asymmetry": 0.15, "Vzz_axis": "towards a neighbouring C", "isotope": "35Cl", "quadrupole_coupling_size_MHz": 72.4, "highest_NQR_line_MHz": 36.3}, "Cl3": {"Vzz_1e21_V_per_m2": 36.3, "asymmetry": 0.18, "Vzz_axis": "towards a neighbouring C", "isotope": "35Cl", "quadrupole_coupling_size_MHz": 71.7, "highest_NQR_line_MHz": 36.1}, "Cl4": {"Vzz_1e21_V_per_m2": 34.7, "asymmetry": 0.13, "Vzz_axis": "towards a neighbouring C", "isotope": "35Cl", "quadrupole_coupling_size_MHz": 68.5, "highest_NQR_line_MHz": 34.4}}}, "structure": {"cell": {"a": 7.342, "b": 8.104, "c": 11.832, "alpha": 83.64, "beta": 86.11, "gamma": 84.71}, "sites": [["C", "2i", 0.0634, 0.0994, 0.124], ["C", "2i", 0.0877, 0.6971, 0.0066], ["C", "2i", 0.0992, 0.8107, 0.9096], ["C", "2i", 0.0771, 0.329, 0.9324], ["C", "2i", 0.1906, 0.4161, 0.5973], ["C", "2i", 0.1963, 0.3629, 0.4902], ["C", "2i", 0.231, 0.1215, 0.0653], ["C", "2i", 0.2346, 0.238, 0.9699], ["C", "2i", 0.2482, 0.5722, 0.6114], ["C", "2i", 0.2787, 0.8344, 0.8445], ["C", "2i", 0.259, 0.4657, 0.3944], ["C", "2i", 0.2919, 0.7708, 0.7294], ["C", "2i", 0.3186, 0.6702, 0.5152], ["C", "2i", 0.3221, 0.6179, 0.4066], ["C", "2i", 0.3802, 0.8751, 0.6355], ["H", "2i", 0.0847, 0.4216, 0.8592], ["H", "2i", 0.1412, 0.3379, 0.6712], ["H", "2i", 0.2118, 0.6255, 0.0343], ["H", "2i", 0.3055, 0.9657, 0.8322], ["H", "2i", 0.3542, 0.0497, 0.0938], ["H", "2i", 0.389, 0.7679, 0.8938], ["H", "2i", 0.3739, 0.6956, 0.3332], ["H", "2i", 0.4433, 0.8889, 0.4621], ["O", "2i", 0.4478, 0.0057, 0.6494], ["N", "2i", 0.2337, 0.6279, 0.7172], ["N", "2i", 0.3828, 0.8182, 0.5315], ["Cl", "2i", 0.0587, 0.9554, 0.2441], ["Cl", "2i", 0.1245, 0.171, 0.4737], ["Cl", "2i", 0.2577, 0.4029, 0.2599], ["Cl", "2i", 0.4434, 0.272, 0.8957]], "relaxed_in": "r²SCAN+rVV10", "starting_structure": "a measured one from the Crystallography Open Database"}, "ground_state": {"method": "r²SCAN+rVV10", "program": "dft", "energy_above_hull_meV_per_atom": 260, "magnetic_order": "none"}, "notes_on_the_results": {"notes": ["By Löwdin's projections, Cl1's p orbital along the axis of Vzz holds 1.28 electrons, and the two across it 1.93 each on average; Cl2's p orbital along the axis of Vzz holds 1.26 electrons, and the two across it 1.93 each on average; Cl3's p orbital along the axis of Vzz holds 1.26 electrons, and the two across it 1.93 each on average. These counts move charge from anions to cations, so they compare only between sites with like neighbours, and to about 0.03 electron. In our tests such counts followed large changes of a gradient, but not always those of about 10%.", "Where the asymmetry is near 1, Vzz's sign and axis say little.", "The remaining notes are on the crystal's structure and ground state.", "Its volume ends 7% smaller than in the measured structure from which it began. The calculation leaves out thermal and zero-point expansion."]}, "run_times": {"this_property": ["r²SCAN+rVV10 single point with electric field gradients (60 atoms, 64 k-points): 36 s on 16 vCPUs (Intel Xeon).", "r²SCAN+rVV10 single point (60 atoms, 64 k-points): 1.8 min on 16 vCPUs (Intel Xeon).", "Together these used 38 vCPU-minutes."]}}